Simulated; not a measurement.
{"formula": "Rb3Y3NpO8", "space_group": "R-3m", "property": "orbital make-up of the electronic states", "method": {"name": "r²SCAN+U (U = 1 eV on Np), with Löwdin's projections of the states", "program": "dft", "known_error": "We haven't tested it with a U on an f shell, and without a U another choice of orbitals often changes a share by 10 to 60% of itself, and typically moves a centre by 0.1 eV, or by 0.3 for an early metal's d and 0.7 for a metal's p."}, "notes": ["The DFT code projects the states on free atoms' orbitals, made orthogonal by Löwdin's method, and our own script averages over energy, so counts and shares are approximate.", "A shell's centre is the mean energy of the middle 80% of its filled states, over all its element's atoms, and its marks are the means around their 10% and 90% points. Its count includes its share of the bonds, so a formally empty shell has one too.", "What a shell has below the lowest energy that is counted, as in the 2s bands of N, O and F, is left out, so its count can be short.", "Energies are from the valence-band top, and states are counted down to −12 eV, or −17 for Rb 4p. A shell may have gaps between its marks, so its centre is a mean and needn't be a level. Weight in a distant band can pull a mark far out, and the centre too.", "The U lowers the filled states of the shell that it acts on and raises the empty ones, so these figures depend on its size.", "In reality the 5f states of Np are much changed by spin–orbit coupling and by correlation, which are left out, so their figures are only a rough guide.", "The shares of the highest filled and the lowest empty state are means over any states that are degenerate with them. Those within 0.3 eV can differ, since a flatter band nearby can outweigh that state.", "The rest of the states lies in shells that aren't named, such as most elements' outer s, or in no orbital, as between the atoms. Most metals' empty p shells aren't projected on, so their neighbours' counts and shares take in part of that weight.", "The d shells of Y and Np are wide enough to take in part of the neighbours' states, so their weight in the filled states can be too high.", "These states are calculated without spin–orbit coupling, which would split Rb 4p.", "The remaining notes are on the crystal's structure and ground state.", "The ground state's moments on neptunium are the spins alone, without the orbital moments that spin–orbit coupling brings. The real moments on neptunium, and their order, may be quite different, or they may vanish.", "With spin–orbit coupling a gap in r²SCAN+U is usually too narrow, so it needn't be nearer the real one than the gap without.", "r²SCAN+U can choose the wrong magnetic order, or give one to a crystal that really has none."], "caution": "The crystal's structure or ground state is in some doubt; see the notes after the results.", "values": {"filled_shells": {"Rb 4p": {"electrons_per_atom": 5.9, "centre_eV": -11.68, "lower_mark_eV": -12.3, "upper_mark_eV": -11.3}, "Y 4d": {"electrons_per_atom": 1.2, "centre_eV": -3.49, "lower_mark_eV": -4.3, "upper_mark_eV": -2.5}, "Np 6d": {"electrons_per_atom": 1.5, "centre_eV": -3.92, "lower_mark_eV": -4.5, "upper_mark_eV": -3.0}, "Np 5f": {"electrons_per_atom": 3.8, "centre_eV": -0.97, "lower_mark_eV": -3.2, "upper_mark_eV": -0.1}, "O 2p": {"electrons_per_atom": 5.0, "centre_eV": -3.05, "lower_mark_eV": -4.1, "upper_mark_eV": -2.1}}, "shares_within_0.3_eV_of_the_valence_band_top_percent": {"Np 5f": 82, "O 2p": 16, "Y 4d": 1, "the rest": 1}, "shares_within_0.3_eV_of_the_conduction_band_bottom_percent": {"Np 5f": 80, "Y 4d": 8, "O 2p": 4, "Np 6d": 1, "the rest": 7}, "shares_of_the_highest_filled_state_percent": {"Np 5f": 77, "O 2p": 22, "the rest": 1}, "shares_of_the_lowest_empty_state_percent": {"Np 5f": 78, "Y 4d": 14, "O 2p": 4, "the rest": 4}, "other_spins_edge_below_the_valence_band_top_eV": 1.85, "other_spins_edge_above_the_conduction_band_bottom_eV": 0.21, "top_and_bottom_have_opposite_spins": false}, "structure": {"cell": {"a": 6.969, "c": 19.771}, "sites": [["Rb", "9d", 0.5, 0, 0.5], ["Y", "9e", 0.5, 0, 0], ["Np", "3a", 0, 0, 0], ["O", "6c", 0, 0, 0.2766], ["O", "18h", 0.163, 0.837, 0.0557]], "relaxed_in": "r²SCAN+U (U = 1 eV on Np)", "starting_structure": "a calculated one from the Alexandria database"}, "ground_state": {"method": "r²SCAN+U", "program": "dft", "energy_above_hull_meV_per_atom": 25, "magnetic_order": "ferromagnetic", "kind_of_order_is_decided_in_this_method": false}, "notes_on_the_results": {"notes": ["The highest energy at which Rb 4p holds most of the states is −11.20 eV, and the next band begins 6.35 eV above that.", "The remaining notes are on the crystal's structure and ground state.", "The magnetic order is undecided, since the lowest states are too close to rank with confidence.", "The gap depends on the order: in r²SCAN+U and on the same k-points, another state, with opposed spins and no net moment, has a gap that is 0.14 eV wider.", "The electrons with a U may settle in several states, and this is the lowest that a search found in this cell."]}, "run_times": {"this_property": ["r²SCAN+U single point with density of states (15 atoms, 5×5×5 k-mesh, 10×10×10 k-mesh for the density of states, spin-polarised): 71 s on 16 vCPUs (Intel Xeon)."]}}